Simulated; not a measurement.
{"material": "amorphous SiO₂/largely crystalline HfO₂ with an oxide layer of P, at 3.6×10¹⁴ cations/cm²", "family": "thinner and thicker dipole layers between amorphous silica and largely crystalline hafnia", "design": {"dopant": "P", "codopant": null, "share": 50, "cations": 4}, "added_cations_1e14_per_cm2": {"P": 3.63}, "method": "Learned potentials made this structure. NEP89 quenched the two films, and PET-MAD relaxed them, and then, with every mass set to 25 u, melted the middle of the stack at 5000 K, held it at 3200 K for 4.5 ps, cooled it to 1400 K in 9 ps and then to 100 K, and relaxed it. r²SCAN at 500 eV (PAW, Γ point, dipole correction) then relaxed it for up to 12 steps, towards 0.12 eV/Å. Atoms tagged 0 stayed where the potentials put them, and those tagged 2 moved as one body. The undoped stacks' and crystalline oxides' values were calculated beforehand in the DFT code, with the same PAW files. A threshold shift is the vacuum step of a blank, which is the same stack with a layer of HfO₂, less this stack's. In trials with P alone, at eight cations a cell, no chain of bonds joined the silica to the hafnia in 3 of 16 cells. The shift of such a cell is that of two separate faces with the oxide between them, and not of a bonded gate stack. The blank's layer has as many cations as this one. What HSE06 adds to the blank is taken from a blank with eight. No cell was tested for whether bonds still join the silica to the hafnia.", "check_against_measurements": "At this dose the method failed its check. With La, Al and Y, mean shifts from the blank were 0.165 V off, where predicting no shift gives 0.166, though the three came out in the measured order. From the stack with no layer, which wasn't the check's zero, they were 0.05 V off. The measured values were interpolated or scaled from other doses, and the other elements and quantities are unchecked at this one. No measured shift was compared for P.", "limits": "There is no silicon channel, gate metal or fixed charge, and the layer was put at the interface by hand. The potentials have no explicit long-range electrostatics. PET-MAD's energies favour large dipoles more than r²SCAN's do, so it probably exaggerates differences between layers. The slab's free faces can set its gap. The melt's height is fixed by an assumed volume for each oxide, which the added thickness mostly repeats.", "note": "This is one small glass. Its step scatters from glass to glass by 0.6 to 1.2 V, depending on the layer, so only the mean of many is a prediction. A state's shares are as the DFT code divides it among the atoms, and another division would give other shares.", "zero_of_the_shifts": "The blank only adds HfO₂ to HfO₂, which should shift nothing, yet its vacuum step lies 0.21 ± 0.05 V from that of the stack with no layer, for an unknown cause. So the zero of these shifts is unsure by about that much, and those from the blank were mostly more negative than the measured ones.", "threshold_shift_of_all_cells_V": {"mean": -0.43, "standard_error": 0.091, "cells": 123, "mean_from_the_stack_with_no_layer": -0.207}, "r2SCAN": {"vacuum_step_hafnia_less_silica_eV": -0.451, "slab_gap_eV": 4.268, "highest_filled_state_shares": {"Si": 0.0, "O": 0.96, "Hf": 0.04, "P": 0.0}, "lowest_empty_state_shares": {"Si": 0.0, "O": 0.39, "Hf": 0.61, "P": 0.0}, "threshold_shift_V": -1.127, "largest_force_left_eV_per_angstrom": 0.101, "dopants": {"P": {"effective_coordination_number": 3.96, "oxygen_bond_angstrom": 1.533, "share_of_its_oxygens_on_Si": 0.19, "share_of_its_oxygens_on_Hf": 0.81}}, "Si_O_Si_bridges": 43, "oxygens_on_one_Si": 10, "O_O_bonds": 0}, "structure_from_the_learned_potentials": {"cell_angstrom": [10.5, 10.5, 29.0], "elements": "Si O O O O Si O Si O O O O O O O O Si O O O O Si Si O Si Si Si Si O O O O O O O O O Si O O O Si Si O O O Si O Si Si Si Si O O Si O O O O O O O Si Si O O Si Si O Si O O O O O O O Hf O O O O O O Hf Hf Hf Hf Hf Hf Hf O O Hf Hf Hf Hf Hf Hf Hf Hf Hf Hf O O O O O Hf O O O Hf O O Hf O O O O O O O O O O O O O Hf O O Hf O O O O O Hf O O O O O O P P P O O O O O O O O P O", "tags": "00000110011001011111111110001000100000011011111001110100100101001111111022111212111212111222212111111221221221112122111222122212221122221112211211111111111111", "positions_angstrom": [[9.438, 1.567, 7.604], [3.667, 6.087, 7.764], [10.252, 8.343, 5.984], [7.912, 2.169, 7.757], [0.241, 3.894, 8.886], [0.288, 8.862, 11.827], [7.1, 2.162, 14.965], [0.986, 3.529, 7.512], [6.335, 0.138, 7.519], [6.647, 5.896, 11.907], [4.13, 1.998, 11.624], [3.45, 8.221, 9.287], [4.907, 9.695, 5.627], [0.917, 1.893, 11.46], [9.073, 8.654, 8.483], [2.051, 5.047, 13.291], [0.588, 5.129, 12.751], [6.106, 0.741, 11.894], [0.562, 5.226, 11.138], [3.672, 10.012, 12.477], [1.861, 8.39, 11.624], [6.04, 7.066, 10.949], [5.603, 1.778, 15.399], [10.234, 6.348, 13.428], [10.004, 4.898, 9.955], [6.342, 1.71, 7.874], [2.511, 9.424, 8.697], [1.383, 8.343, 6.187], [10.454, 9.23, 13.356], [2.467, 2.821, 7.635], [5.47, 8.047, 7.567], [5.261, 2.635, 7.058], [6.352, 3.411, 11.214], [9.355, 0.16, 6.824], [1.267, 4.969, 6.838], [10.402, 2.577, 6.748], [9.43, 6.233, 9.224], [3.481, 10.419, 6.039], [10.253, 1.352, 8.998], [1.938, 0.016, 9.735], [5.343, 6.382, 9.663], [2.72, 5.62, 6.517], [4.619, 0.787, 12.646], [8.694, 4.318, 10.764], [5.796, 1.744, 9.388], [4.802, 7.822, 11.719], [0.792, 2.243, 13.053], [7.583, 8.795, 6.239], [6.082, 9.27, 6.704], [5.635, 2.017, 10.942], [3.372, 8.449, 12.297], [8.89, 7.672, 9.773], [2.229, 6.995, 5.754], [10.289, 10.181, 11.026], [9.071, 9.065, 6.895], [2.196, 9.582, 5.469], [10.378, 3.646, 13.191], [1.453, 8.596, 7.793], [3.56, 4.339, 5.851], [7.344, 7.835, 10.329], [3.37, 10.364, 7.679], [9.817, 7.804, 11.097], [4.518, 7.212, 8.576], [3.714, 2.834, 6.538], [10.154, 1.349, 13.941], [7.719, 4.222, 13.34], [10.261, 10.263, 14.596], [7.43, 4.431, 11.769], [2.14, 2.396, 13.865], [0.613, 0.808, 10.261], [4.779, 1.068, 14.213], [3.457, 1.497, 5.608], [0.352, 9.695, 21.505], [3.856, 1.921, 21.713], [3.202, 8.42, 16.063], [9.829, 7.557, 15.659], [5.708, 0.657, 16.637], [7.355, 0.449, 23.094], [9.364, 5.43, 18.893], [7.351, 9.695, 21.506], [3.091, 5.997, 15.516], [9.269, 2.903, 16.723], [1.154, 3.124, 18.783], [5.603, 6.856, 23.524], [7.482, 6.752, 19.303], [3.854, 0.447, 23.092], [8.808, 3.15, 14.842], [8.584, 3.64, 18.395], [1.807, 9.425, 17.2], [2.103, 8.286, 21.989], [9.104, 3.039, 22.009], [9.102, 4.413, 23.478], [2.105, 1.599, 23.529], [9.089, 9.013, 17.186], [5.604, 8.286, 21.989], [0.506, 1.294, 19.374], [3.085, 4.056, 14.702], [6.278, 5.625, 14.37], [3.636, 0.19, 19.531], [3.844, 7.081, 19.286], [5.394, 4.25, 17.559], [7.353, 5.706, 23.104], [3.853, 5.706, 23.103], [5.674, 7.618, 19.901], [9.103, 6.855, 23.524], [5.602, 9.66, 23.456], [8.942, 10.066, 15.484], [2.101, 4.413, 23.478], [5.604, 3.038, 22.01], [6.786, 2.436, 18.004], [2.372, 0.654, 18.036], [2.032, 7.681, 20.018], [0.353, 5.705, 23.102], [4.602, 6.003, 17.868], [3.851, 4.446, 21.524], [0.354, 0.449, 23.092], [6.883, 4.816, 18.83], [9.144, 7.829, 19.901], [1.059, 10.143, 15.531], [0.352, 4.447, 21.523], [5.603, 4.414, 23.478], [7.354, 4.448, 21.523], [3.064, 7.717, 13.704], [0.354, 1.924, 21.714], [9.106, 9.658, 23.457], [2.102, 6.855, 23.522], [4.655, 2.962, 15.997], [3.854, 7.169, 21.707], [0.352, 7.169, 21.706], [9.104, 8.285, 21.989], [0.474, 7.951, 17.821], [9.27, 2.451, 19.789], [2.105, 3.038, 22.009], [9.104, 1.598, 23.531], [7.353, 7.169, 21.706], [7.355, 1.924, 21.715], [10.417, 10.336, 18.163], [5.532, 0.706, 19.147], [0.333, 6.757, 19.398], [5.606, 1.598, 23.531], [2.104, 9.66, 23.458], [2.116, 3.924, 16.622], [6.629, 4.794, 16.072], [3.849, 9.694, 21.504], [3.555, 8.942, 18.564], [2.25, 4.002, 18.133], [6.506, 0.896, 17.965], [3.65, 7.335, 15.105], [5.173, 7.264, 14.924], [7.707, 0.011, 18.028], [7.925, 6.883, 14.215], [2.098, 0.987, 20.473], [3.65, 3.518, 18.582], [2.014, 5.443, 18.734], [7.678, 7.698, 17.65], [4.762, 4.524, 13.803], [9.31, 6.507, 14.722], [9.335, 5.097, 15.34]]}, "structure_after_r2SCAN": {"cell_angstrom": [10.5, 10.5, 29.0], "elements": "Si O O O O Si O Si O O O O O O O O Si O O O O Si Si O Si Si Si Si O O O O O O O O O Si O O O Si Si O O O Si O Si Si Si Si O O Si O O O O O O O Si Si O O Si Si O Si O O O O O O O Hf O O O O O O Hf Hf Hf Hf Hf Hf Hf O O Hf Hf Hf Hf Hf Hf Hf Hf Hf Hf O O O O O Hf O O O Hf O O Hf O O O O O O O O O O O O O Hf O O Hf O O O O O Hf O O O O O O P P P O O O O O O O O P O", "tags": "00000110011001011111111110001000100000011011111001110100100101001111111022111212111212111222212111111221221221112122111222122212221122221112211211111111111111", "positions_angstrom": [[9.438, 1.567, 7.604], [3.667, 6.087, 7.764], [10.252, 8.343, 5.984], [7.912, 2.169, 7.757], [0.241, 3.894, 8.886], [0.376, 8.812, 11.799], [7.52, 1.838, 14.786], [0.986, 3.529, 7.512], [6.335, 0.138, 7.519], [6.731, 5.756, 11.83], [4.336, 1.896, 11.777], [3.45, 8.221, 9.287], [4.907, 9.695, 5.627], [1.024, 1.867, 11.429], [9.073, 8.654, 8.483], [2.395, 4.827, 13.086], [0.883, 5.002, 12.698], [6.192, 0.445, 11.707], [0.657, 5.189, 11.106], [3.717, 9.896, 12.444], [1.93, 8.302, 11.534], [6.102, 6.964, 10.907], [6.057, 1.43, 15.294], [10.641, 6.277, 13.406], [10.066, 4.916, 9.944], [6.342, 1.71, 7.874], [2.511, 9.424, 8.697], [1.383, 8.343, 6.187], [10.673, 9.144, 13.346], [2.467, 2.821, 7.635], [5.47, 8.047, 7.567], [5.261, 2.635, 7.058], [6.601, 3.151, 11.314], [9.355, 0.16, 6.824], [1.267, 4.969, 6.838], [10.402, 2.577, 6.748], [9.43, 6.233, 9.224], [3.481, 10.419, 6.039], [10.253, 1.352, 8.998], [1.955, 0.019, 9.72], [5.379, 6.337, 9.607], [2.72, 5.62, 6.517], [4.806, 0.55, 12.627], [8.779, 4.24, 10.662], [5.762, 1.768, 9.372], [4.885, 7.749, 11.649], [1.022, 2.143, 13.05], [7.583, 8.795, 6.239], [6.082, 9.27, 6.704], [5.763, 1.855, 10.953], [3.437, 8.337, 12.204], [8.919, 7.67, 9.776], [2.229, 6.995, 5.754], [10.351, 10.148, 11.027], [9.071, 9.065, 6.895], [2.196, 9.582, 5.469], [10.65, 3.566, 13.224], [1.453, 8.596, 7.793], [3.56, 4.339, 5.851], [7.378, 7.786, 10.331], [3.37, 10.364, 7.679], [9.847, 7.789, 11.098], [4.518, 7.212, 8.576], [3.714, 2.834, 6.538], [10.475, 1.216, 13.944], [8.038, 4.2, 13.246], [10.597, 10.169, 14.605], [7.583, 4.313, 11.716], [2.43, 2.235, 13.776], [0.632, 0.802, 10.256], [5.163, 0.669, 14.184], [3.457, 1.497, 5.608], [1.037, 8.968, 21.468], [4.541, 1.194, 21.676], [3.646, 8.232, 15.876], [10.289, 7.498, 15.589], [6.228, 0.345, 16.566], [8.04, -0.278, 23.056], [10.0, 5.014, 18.892], [8.036, 8.968, 21.469], [3.378, 5.805, 15.352], [9.697, 2.735, 16.69], [1.819, 2.723, 18.655], [6.288, 6.128, 23.487], [8.155, 6.35, 19.234], [4.539, -0.28, 23.055], [9.002, 3.173, 14.918], [9.165, 3.251, 18.475], [2.304, 9.167, 17.054], [2.788, 7.559, 21.952], [9.788, 2.312, 21.972], [9.786, 3.686, 23.441], [2.789, 0.872, 23.492], [9.596, 8.778, 17.155], [6.288, 7.558, 21.952], [1.182, 0.917, 19.302], [3.443, 3.864, 14.543], [6.673, 5.489, 14.284], [4.259, -0.389, 19.548], [4.487, 6.627, 19.07], [6.012, 3.886, 17.373], [8.037, 4.978, 23.066], [4.537, 4.979, 23.066], [6.293, 7.056, 19.821], [9.787, 6.127, 23.487], [6.286, 8.933, 23.419], [9.328, 9.941, 15.552], [2.786, 3.686, 23.441], [6.289, 2.31, 21.973], [7.324, 2.093, 17.962], [3.014, 0.22, 18.029], [2.72, 7.182, 19.94], [1.038, 4.978, 23.065], [5.211, 5.644, 17.53], [4.536, 3.718, 21.487], [1.039, -0.278, 23.055], [7.483, 4.473, 18.683], [9.817, 7.384, 19.853], [1.441, 9.981, 15.477], [1.037, 3.72, 21.486], [6.288, 3.687, 23.44], [8.038, 3.72, 21.486], [3.189, 7.521, 13.574], [1.038, 1.197, 21.676], [9.791, 8.931, 23.42], [2.787, 6.128, 23.485], [5.178, 2.666, 15.865], [4.538, 6.442, 21.67], [1.037, 6.441, 21.668], [9.788, 7.557, 21.952], [1.095, 7.638, 17.736], [9.934, 1.967, 19.756], [2.79, 2.311, 21.972], [9.789, 0.87, 23.494], [8.038, 6.441, 21.669], [8.04, 1.196, 21.678], [10.983, 10.02, 18.104], [6.036, 0.371, 19.085], [0.998, 6.39, 19.253], [6.291, 0.871, 23.494], [2.789, 8.933, 23.42], [2.66, 3.576, 16.475], [7.292, 4.381, 15.806], [4.533, 8.967, 21.467], [4.199, 8.467, 18.42], [2.865, 3.632, 17.978], [7.006, 0.569, 17.901], [3.934, 7.126, 14.89], [5.439, 7.077, 14.607], [8.19, -0.332, 18.019], [8.323, 6.767, 14.227], [2.756, 0.512, 20.406], [4.29, 3.209, 18.392], [2.635, 5.068, 18.561], [8.284, 7.357, 17.62], [5.167, 4.346, 13.786], [9.734, 6.423, 14.701], [9.806, 5.047, 15.352]]}, "run_times": ["melt and quench of 2 cells with the learned potential PET-MAD, 64 runs (158 atoms): 2,179 to 6,415 s each on 4 vCPUs (AMD EPYC, Intel Xeon).", "r²SCAN relaxation, 128 runs (158 atoms): 103 to 735 s each on 16 vCPUs (AMD EPYC, Intel Xeon).", "HSE06 single point, 4 runs (158 atoms): 361 to 470 s each on 16 vCPUs (AMD EPYC)."]}